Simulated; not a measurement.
{"formula": "WTe2", "space_group": "P-6m2", "property": "effective masses", "method": {"name": "r²SCAN+rVV10 without spin–orbit coupling or phonons, as the bare bands' conductivity masses, averaged over each edge's carriers at 300 K", "program": "The DFT code and BoltzTraP2 26.3.1", "known_error": "In our tests against HSE06 with spin–orbit coupling, r²SCAN's mean masses were 8% off for the electrons of 12 semiconductors and 13% off for the holes of nine, which were mostly too light."}, "notes": ["A carrier's mass is the harmonic mean over directions.", "The distance to the next band is the least at one k-point, among the states within 0.1 eV of the edge.", "Spin–orbit coupling on its heavy atoms can change the masses markedly.", "Coordinates of k are in the reciprocal axes of the conventional cell.", "The remaining notes are on the crystal's structure and ground state.", "Without spin–orbit coupling, a narrow gap in r²SCAN+rVV10 of a compound of Sb, Te, Hg or Tl can be too wide as well as too narrow.", "With spin–orbit coupling a gap in r²SCAN+rVV10 is usually too narrow, so it needn't be nearer the real one than the gap without."], "caution": "The crystal's structure or ground state is in some doubt; see the notes after the results.", "structure": {"cell": {"a": 3.538, "c": 22.061}, "sites": [["W", "1a", 0, 0, 0], ["W", "2h", "1/3", "2/3", 0.3222], ["Te", "2g", 0, 0, 0.2406], ["Te", "2g", 0, 0, 0.4038], ["Te", "2h", "1/3", "2/3", 0.0816]], "relaxed_in": "r²SCAN+rVV10", "starting_structure": "a calculated one from the Alexandria database"}, "values": {"electron_mass_mₑ": 0.51, "electron_masses_by_direction_mₑ": {"in the ab plane": 0.46, "along c": 0.66}, "electron_density_of_states_mass_mₑ": 1.7, "effective_density_of_conduction_states_at_300_K_per_cm3": 5.7e+19, "conduction_bottom_at": "near k = (0.2, 0.19, 0)", "distance_to_the_next_conduction_band_eV": 0.0, "hole_mass_mₑ": 0.73, "hole_masses_by_direction_mₑ": {"in the ab plane": 0.51, "along c": 4.3}, "hole_density_of_states_mass_mₑ": 1.2, "effective_density_of_valence_states_at_300_K_per_cm3": 3.3e+19, "valence_top_at": "H", "distance_to_the_next_valence_band_eV": 0.05}, "ground_state": {"method": "r²SCAN+rVV10", "program": "dft", "energy_above_hull_meV_per_atom": 42, "magnetic_order": "none"}, "notes_on_the_results": {"notes": ["The remaining notes are on the crystal's structure and ground state.", "The crystal lies 42 meV per atom above another structure of this formula, one from the Materials Project in space group Pmn2_1."]}, "run_times": {"this_property": ["r²SCAN+rVV10 single point with band energies, 3 runs (9 atoms, 49 k-points): from 8 s (bands at 1 k-point) to 19 s (bands at 27 k-points) on 4 vCPUs (AMD EPYC), summing to 46 s.", "r²SCAN+rVV10 single point with band energies, 4 runs (9 atoms, 49 k-points): from 17 s (bands at 232 k-points) to 26 s (bands at 320 k-points) on 16 vCPUs (AMD EPYC), summing to 85 s.", "BoltzTraP2, band interpolation and Boltzmann transport (9 atoms, 6 bands, 425 irreducible k-points): 23 s on 4 vCPUs (AMD EPYC).", "Together these used 27 vCPU-minutes."]}}